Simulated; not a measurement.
{"material": "amorphous SiO₂/largely crystalline HfO₂ with an oxide layer of Ge, at 10.9×10¹⁴ cations/cm²", "family": "thinner and thicker dipole layers between amorphous silica and largely crystalline hafnia", "design": {"dopant": "Ge", "codopant": null, "share": 50, "cations": 12}, "added_cations_1e14_per_cm2": {"Ge": 10.88}, "method": "Learned potentials made this structure. NEP89 quenched the two films, and PET-MAD relaxed them, and then, with every mass set to 25 u, melted the middle of the stack at 5000 K, held it at 3200 K for 4.5 ps, cooled it to 1400 K in 9 ps and then to 100 K, and relaxed it. r²SCAN at 500 eV (PAW, Γ point, dipole correction) then relaxed it for up to 12 steps, towards 0.12 eV/Å. Atoms tagged 0 stayed where the potentials put them, and those tagged 2 moved as one body. The undoped stacks' and crystalline oxides' values were calculated beforehand in the DFT code, with the same PAW files. A threshold shift is the vacuum step of a blank, which is the same stack with a layer of HfO₂, less this stack's. The blank's layer has as many cations as this one. What HSE06 adds to the blank is taken from a blank with eight. No cell was tested for whether bonds still join the silica to the hafnia.", "check_against_measurements": "At this dose the method failed its check. With La, Al and Y, mean shifts from the blank were 0.37 V off, where predicting no shift gives 0.29, though the three came out in the measured order. From the stack with no layer, which wasn't the check's zero, they were 0.20 V off. The measured values were interpolated or scaled from other doses, and the other elements and quantities are unchecked at this one. No measured shift was compared for Ge.", "limits": "There is no silicon channel, gate metal or fixed charge, and the layer was put at the interface by hand. The potentials have no explicit long-range electrostatics. PET-MAD's energies favour large dipoles more than r²SCAN's do, so it probably exaggerates differences between layers. The slab's free faces can set its gap. The melt's height is fixed by an assumed volume for each oxide, which the added thickness mostly repeats.", "note": "This is one small glass. Its step scatters from glass to glass by 0.6 to 1.2 V, depending on the layer, so only the mean of many is a prediction. A state's shares are as the DFT code divides it among the atoms, and another division would give other shares.", "zero_of_the_shifts": "The blank only adds HfO₂ to HfO₂, which should shift nothing, yet its vacuum step lies 0.41 ± 0.05 V from that of the stack with no layer, for an unknown cause. So the zero of these shifts is unsure by about that much, and those from the blank were mostly more negative than the measured ones. This layer's mean shift is negative from the blank and positive from the stack with no layer, so the calculation doesn't show which way it moves a threshold.", "threshold_shift_of_all_cells_V": {"mean": -0.323, "standard_error": 0.074, "cells": 127, "mean_from_the_stack_with_no_layer": 0.088}, "r2SCAN": {"vacuum_step_hafnia_less_silica_eV": -1.129, "slab_gap_eV": 3.512, "highest_filled_state_shares": {"O": 0.95, "Si": 0.0, "Hf": 0.04, "Ge": 0.0}, "lowest_empty_state_shares": {"O": 0.61, "Si": 0.01, "Hf": 0.06, "Ge": 0.32}, "threshold_shift_V": -1.418, "largest_force_left_eV_per_angstrom": 0.101, "dopants": {"Ge": {"effective_coordination_number": 4.1, "oxygen_bond_angstrom": 1.77, "share_of_its_oxygens_on_Si": 0.17, "share_of_its_oxygens_on_Hf": 0.53}}, "Si_O_Si_bridges": 45, "oxygens_on_one_Si": 6, "O_O_bonds": 0}, "structure_from_the_learned_potentials": {"cell_angstrom": [10.5, 10.5, 31.0], "elements": "O O Si O O O O Si Si O O Si O O O Si O O Si Si Si O O Si O O O Si O O Si Si O O O O O Si Si O O O Si Si O O Si O O Si O O O O O O O O O Si O Si Si O O O O Si Si O O Si Hf O O O Hf Hf O O O Hf O Hf O Hf Hf O O Hf Hf O O O O Hf O O O O Hf Hf O Hf Hf O O O O O O O O O Hf Hf Hf Hf O O O O O Hf O O Hf O O O O Hf O O O Hf Hf O O O Hf O O O Ge O O O Ge O O Ge O Ge Ge O Ge O O Ge O O O O O Ge O O O Ge O O Ge O Ge O O Ge O O", "tags": "100010111010110001101101111100110011101101010001000101011110010100001000112212121111212222222122211212122112112211121222122111111112122211221221111111111111111111111111111111111111", "positions_angstrom": [[9.831, 2.809, 10.627], [0.514, 7.755, 8.277], [7.578, 5.099, 6.315], [5.448, 2.96, 7.67], [9.778, 0.154, 11.416], [6.96, 9.418, 6.098], [9.831, 6.163, 9.993], [8.648, 3.578, 11.427], [2.676, 0.526, 9.736], [1.35, 4.02, 5.731], [1.562, 8.852, 15.588], [0.034, 3.964, 6.715], [1.303, 1.302, 10.039], [6.372, 8.621, 14.796], [3.249, 5.728, 5.961], [6.077, 6.374, 8.569], [7.47, 6.648, 5.742], [0.591, 8.642, 10.696], [10.208, 1.27, 10.29], [3.808, 7.034, 6.725], [5.948, 4.551, 10.677], [7.39, 3.838, 10.434], [5.039, 7.69, 5.897], [7.009, 1.386, 12.558], [9.07, 7.765, 11.964], [8.142, 9.23, 10.095], [6.725, 0.782, 11.071], [4.908, 8.707, 14.12], [6.71, 7.757, 8.002], [0.316, 5.029, 7.907], [6.77, 10.125, 9.9], [5.724, 3.773, 13.604], [4.504, 6.445, 8.099], [2.979, 3.756, 7.802], [3.298, 10.376, 17.448], [3.353, 0.019, 11.112], [9.147, 4.964, 12.15], [4.164, 3.02, 8.626], [9.824, 6.337, 11.624], [7.559, 0.215, 13.506], [4.05, 3.232, 5.478], [1.923, 6.367, 9.787], [5.555, 2.891, 6.063], [9.496, 9.068, 11.033], [9.461, 0.794, 8.909], [3.743, 1.508, 9.035], [9.966, 0.881, 7.38], [5.416, 9.2, 10.092], [0.534, 10.145, 7.067], [2.902, 4.169, 6.211], [2.411, 9.718, 8.807], [6.082, 6.083, 10.14], [6.595, 4.036, 5.551], [4.249, 7.229, 14.159], [0.008, 2.388, 7.103], [5.712, 4.664, 12.256], [7.058, 4.074, 14.47], [5.112, 9.172, 12.604], [3.187, 7.965, 11.335], [0.559, 6.25, 8.918], [9.084, 4.483, 6.15], [4.267, 9.19, 11.245], [1.488, 8.949, 7.721], [4.697, 3.812, 9.95], [8.576, 0.774, 6.57], [6.12, 1.372, 5.888], [6.996, 5.216, 7.851], [7.029, 0.372, 6.824], [1.702, 7.438, 11.024], [2.605, 8.134, 6.835], [6.599, 0.377, 8.449], [6.583, 7.89, 6.378], [1.615, 1.973, 20.186], [3.852, 5.946, 19.639], [6.532, 5.509, 25.513], [1.613, 0.261, 23.707], [9.59, 3.823, 21.459], [2.724, 9.008, 23.989], [8.536, 1.464, 18.475], [9.39, 3.76, 23.509], [7.745, 9.13, 18.888], [9.667, 3.143, 18.136], [2.904, 2.079, 21.878], [4.376, 3.86, 21.398], [4.09, 2.011, 25.478], [1.741, 9.2, 20.291], [0.138, 0.258, 25.095], [4.143, 0.262, 23.513], [9.338, 2.011, 25.469], [2.727, 2.011, 23.998], [7.974, 5.508, 23.986], [9.337, 5.514, 25.465], [6.533, 9.004, 25.514], [0.184, 9.128, 21.75], [1.281, 2.009, 25.522], [5.388, 0.256, 25.098], [4.14, 3.758, 23.514], [0.402, 3.746, 19.735], [8.35, 3.739, 19.693], [6.859, 3.757, 23.707], [4.478, 7.233, 21.231], [5.387, 7.256, 25.092], [5.749, 3.721, 19.742], [5.388, 3.757, 25.099], [7.976, 2.008, 23.991], [8.298, 5.431, 21.9], [0.557, 3.758, 16.374], [1.61, 3.759, 23.708], [8.114, 0.264, 20.842], [6.257, 7.502, 20.232], [9.388, 7.258, 23.502], [6.86, 0.258, 23.704], [2.996, 5.484, 21.856], [2.983, 8.998, 21.867], [7.13, 5.631, 20.151], [0.135, 3.759, 25.097], [9.79, 7.159, 21.386], [2.724, 5.511, 23.992], [1.28, 5.512, 25.516], [9.392, 0.263, 23.507], [5.62, 9.317, 21.607], [4.138, 7.256, 23.508], [6.533, 2.005, 25.518], [4.331, 0.36, 21.407], [8.018, 2.482, 21.856], [0.376, 5.415, 21.601], [7.067, 2.061, 20.192], [2.902, 0.436, 19.95], [4.298, 6.09, 16.684], [5.607, 5.512, 21.626], [5.528, 0.28, 19.417], [0.135, 7.258, 25.089], [8.209, 8.523, 21.844], [1.607, 7.259, 23.697], [4.09, 9.007, 25.464], [7.974, 9.008, 23.984], [4.463, 4.445, 18.204], [10.306, 6.744, 16.285], [6.858, 7.258, 23.696], [1.282, 9.006, 25.514], [1.832, 5.432, 20.04], [9.339, 9.01, 25.459], [4.088, 5.512, 25.469], [5.478, 1.99, 21.5], [9.82, 0.22, 21.542], [3.041, 3.549, 19.772], [0.365, 0.225, 19.966], [4.384, 4.285, 14.387], [10.409, 8.479, 16.037], [0.954, 1.915, 18.079], [3.683, 8.528, 19.513], [1.052, 5.52, 16.448], [5.486, 8.657, 17.313], [7.121, 9.09, 20.59], [2.665, 10.19, 15.833], [8.642, 4.219, 16.902], [1.863, 2.511, 16.692], [1.897, 1.235, 15.484], [2.058, 5.68, 15.035], [5.85, 6.99, 17.088], [0.08, 1.918, 21.652], [1.068, 7.342, 20.072], [9.27, 8.86, 14.767], [6.979, 6.352, 15.923], [10.088, 9.523, 17.429], [4.543, 9.637, 18.455], [7.688, 0.093, 16.364], [0.883, 6.544, 12.136], [1.762, 5.548, 18.006], [7.736, 9.693, 14.87], [8.175, 2.512, 12.532], [8.8, 6.656, 19.771], [8.543, 10.274, 17.867], [6.186, 5.846, 18.348], [3.781, 5.791, 14.999], [3.993, 9.856, 14.792], [5.874, 3.702, 16.957], [7.126, 4.566, 16.146], [5.711, 2.187, 13.178], [3.332, 3.288, 16.993]]}, "structure_after_r2SCAN": {"cell_angstrom": [10.5, 10.5, 31.0], "elements": "O O Si O O O O Si Si O O Si O O O Si O O Si Si Si O O Si O O O Si O O Si Si O O O O O Si Si O O O Si Si O O Si O O Si O O O O O O O O O Si O Si Si O O O O Si Si O O Si Hf O O O Hf Hf O O O Hf O Hf O Hf Hf O O Hf Hf O O O O Hf O O O O Hf Hf O Hf Hf O O O O O O O O O Hf Hf Hf Hf O O O O O Hf O O Hf O O O O Hf O O O Hf Hf O O O Hf O O O Ge O O O Ge O O Ge O Ge Ge O Ge O O Ge O O O O O Ge O O O Ge O O Ge O Ge O O Ge O O", "tags": "100010111010110001101101111100110011101101010001000101011110010100001000112212121111212222222122211212122112112211121222122111111112122211221221111111111111111111111111111111111111", "positions_angstrom": [[9.764, 2.733, 10.714], [0.514, 7.755, 8.277], [7.578, 5.099, 6.315], [5.448, 2.96, 7.67], [9.742, 0.099, 11.428], [6.96, 9.418, 6.098], [9.828, 6.134, 9.993], [8.58, 3.502, 11.512], [2.676, 0.522, 9.745], [1.35, 4.02, 5.731], [1.258, 8.631, 15.88], [0.034, 3.964, 6.715], [1.287, 1.273, 10.073], [6.075, 8.525, 14.956], [3.249, 5.728, 5.961], [6.077, 6.374, 8.569], [7.47, 6.648, 5.742], [0.557, 8.604, 10.699], [10.187, 1.224, 10.317], [3.808, 7.034, 6.725], [5.9, 4.539, 10.725], [7.322, 3.774, 10.521], [5.039, 7.69, 5.897], [6.92, 1.323, 12.651], [9.033, 7.719, 11.956], [8.129, 9.2, 10.066], [6.738, 0.709, 11.143], [4.627, 8.568, 14.236], [6.71, 7.757, 8.002], [0.316, 5.029, 7.907], [6.757, 10.107, 9.917], [5.523, 3.705, 13.637], [4.504, 6.445, 8.099], [2.979, 3.756, 7.802], [3.025, 10.207, 17.62], [3.354, 0.008, 11.118], [9.105, 4.916, 12.164], [4.164, 3.02, 8.626], [9.785, 6.285, 11.626], [7.377, 0.171, 13.691], [4.05, 3.232, 5.478], [1.91, 6.345, 9.796], [5.555, 2.891, 6.063], [9.463, 9.018, 11.028], [9.461, 0.794, 8.909], [3.743, 1.508, 9.035], [9.966, 0.881, 7.38], [5.418, 9.172, 10.179], [0.534, 10.145, 7.067], [2.902, 4.169, 6.211], [2.411, 9.718, 8.807], [6.08, 6.054, 10.144], [6.595, 4.036, 5.551], [3.989, 7.074, 14.274], [0.008, 2.388, 7.103], [5.615, 4.636, 12.307], [6.782, 3.942, 14.624], [4.934, 9.081, 12.74], [3.138, 7.947, 11.335], [0.559, 6.25, 8.918], [9.084, 4.483, 6.15], [4.23, 9.16, 11.303], [1.488, 8.949, 7.721], [4.666, 3.81, 9.959], [8.576, 0.774, 6.57], [6.12, 1.372, 5.888], [6.996, 5.216, 7.851], [7.029, 0.372, 6.824], [1.664, 7.401, 11.04], [2.605, 8.134, 6.835], [6.599, 0.377, 8.449], [6.583, 7.89, 6.378], [1.245, 1.746, 20.428], [3.49, 5.716, 19.88], [6.152, 5.282, 25.76], [1.233, 0.034, 23.954], [9.216, 3.6, 21.706], [2.344, 8.781, 24.236], [8.19, 1.225, 18.704], [9.01, 3.532, 23.755], [7.362, 8.916, 19.121], [9.292, 2.918, 18.369], [2.515, 1.841, 22.115], [4.005, 3.636, 21.634], [3.71, 1.784, 25.724], [1.368, 8.966, 20.522], [-0.242, 0.03, 25.341], [3.763, 0.034, 23.76], [8.959, 1.783, 25.715], [2.347, 1.783, 24.244], [7.594, 5.281, 24.232], [8.957, 5.286, 25.711], [6.154, 8.777, 25.76], [-0.179, 8.902, 22.003], [0.901, 1.782, 25.768], [5.009, 0.028, 25.345], [3.761, 3.531, 23.76], [0.035, 3.526, 19.977], [7.983, 3.494, 19.924], [6.48, 3.529, 23.953], [4.113, 7.007, 21.475], [5.007, 7.028, 25.338], [5.374, 3.501, 19.962], [5.008, 3.53, 25.346], [7.596, 1.78, 24.237], [7.923, 5.208, 22.137], [0.238, 3.571, 16.609], [1.23, 3.532, 23.954], [7.75, 0.045, 21.091], [5.896, 7.271, 20.5], [9.008, 7.03, 23.748], [6.48, 0.03, 23.95], [2.622, 5.26, 22.087], [2.608, 8.776, 22.101], [6.756, 5.4, 20.386], [-0.245, 3.531, 25.343], [9.418, 6.928, 21.63], [2.344, 5.283, 24.238], [0.9, 5.284, 25.762], [9.012, 0.035, 23.753], [5.248, 9.104, 21.846], [3.758, 7.029, 23.754], [6.153, 1.778, 25.764], [3.944, 0.13, 21.65], [7.627, 2.27, 22.098], [0.009, 5.185, 21.857], [6.694, 1.827, 20.445], [2.525, 0.206, 20.172], [3.978, 5.897, 16.819], [5.23, 5.277, 21.871], [5.168, 0.057, 19.655], [-0.245, 7.031, 25.335], [7.841, 8.292, 22.077], [1.227, 7.032, 23.943], [3.71, 8.779, 25.71], [7.594, 8.78, 24.23], [4.092, 4.242, 18.416], [10.023, 6.523, 16.497], [6.478, 7.031, 23.943], [0.902, 8.778, 25.76], [1.453, 5.207, 20.281], [8.959, 8.782, 25.705], [3.708, 5.284, 25.715], [5.089, 1.762, 21.729], [9.448, -0.01, 21.799], [2.669, 3.322, 20.014], [-0.006, -0.004, 20.221], [4.142, 4.182, 14.382], [10.085, 8.263, 16.262], [0.582, 1.693, 18.303], [3.32, 8.313, 19.723], [0.785, 5.308, 16.654], [5.135, 8.446, 17.518], [6.752, 8.872, 20.83], [2.36, 9.987, 16.02], [8.27, 3.946, 17.1], [1.502, 2.288, 16.92], [1.552, 1.018, 15.706], [1.786, 5.452, 15.224], [5.512, 6.781, 17.304], [-0.308, 1.694, 21.894], [0.7, 7.108, 20.317], [8.971, 8.678, 14.97], [6.676, 6.17, 16.163], [9.723, 9.23, 17.698], [4.199, 9.423, 18.674], [7.397, -0.1, 16.562], [0.843, 6.499, 12.141], [1.488, 5.337, 18.224], [7.46, 9.573, 15.026], [8.093, 2.455, 12.641], [8.442, 6.409, 20.009], [8.189, 10.037, 18.093], [5.803, 5.65, 18.584], [3.507, 5.627, 15.113], [3.617, 9.661, 14.879], [5.502, 3.547, 17.121], [6.786, 4.37, 16.321], [5.575, 2.134, 13.147], [2.974, 3.065, 17.215]]}, "run_times": ["melt and quench of 2 cells with the learned potential PET-MAD, 64 runs (180 atoms): 3,212 to 9,440 s each on 4 vCPUs (AMD EPYC, Intel Xeon).", "r²SCAN relaxation, 128 runs (180 atoms): 86 to 940 s each on 16 vCPUs (AMD EPYC, Intel Xeon).", "HSE06 single point, 4 runs (180 atoms): 495 to 1,134 s each on 16 vCPUs (AMD EPYC)."]}